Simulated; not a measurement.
{"formula": "MgTiPd2Bi2", "space_group": "I-42d", "property": "spin–orbit splittings at the band edges", "method": {"name": "r²SCAN with spin–orbit coupling", "program": "dft", "known_error": "In our tests on 11 semiconductors with no atom heavier than tellurium, r²SCAN's split-off energies were typically 5% under the measured ones (in Carrier and Wei, arXiv:cond-mat/0403409), while its gaps are usually too narrow, and its spin splittings have had only one test against measurement (Sakano et al., arXiv:1205.3005)."}, "notes": ["The bands, and so the gap, were made self-consistent with spin–orbit coupling, with no atom moved.", "The remaining notes are on the crystal's structure and ground state.", "The ground state's two gaps alone don't show whether spin–orbit coupling has inverted the bands.", "Without spin–orbit coupling, the gap in r²SCAN of a compound of Pb, Bi or Po can be far wider than the real one, as it is in PbTe and Bi₂Te₃."], "caution": "Some of these results are doubtful; see the notes after them.", "structure": {"cell": {"a": 6.358, "c": 12.828}, "sites": [["Mg", "4a", 0, 0, 0], ["Ti", "4b", 0, 0, 0.5], ["Pd", "8d", 0.2705, 0.25, 0.125], ["Bi", "8c", 0, 0, 0.2444]], "relaxed_in": "r²SCAN", "starting_structure": "a calculated one from the Open Quantum Materials Database"}, "values": {"r²SCAN_gap_without_the_coupling_eV": 0.14, "r²SCAN_gap_with_the_coupling_eV": 0.18, "valence_top_at": "Γ", "conduction_bottom_at": "Γ", "valence_spin_splitting_meV": 0, "valence_spin_splitting_coefficient_α_eV_Å": "under 0.05", "conduction_spin_splitting_meV": 0, "conduction_spin_splitting_coefficient_α_eV_Å": "under 0.05"}, "ground_state": {"method": "r²SCAN", "program": "dft", "energy_above_hull_meV_per_atom": 0, "magnetic_order": "none"}, "notes_on_the_results": {"notes": ["In so narrow a gap the coupling may have inverted the bands, which this calculation doesn't check.", "Without the coupling, the valence edge at Γ has three levels within 129 meV. With it, the second pair of levels there lies 114 meV lower than the first, and the third 308 meV lower. The closest fit to one threefold level has a split-off energy of 231 meV. That doesn't count as a value, since the coupling may have carried them past the other edge.", "Without the coupling, the conduction edge isn't a threefold level that lies clear of the other bands, so it gets no split-off energy.", "Spins at the valence edge: the band's two branches lie within 1 meV of each other. Near Γ they have no splitting that is linear in k, or one with a coefficient under 0.05 eV Å. The fit gives about 0.049, which is too small to be resolved here.", "Spins at the conduction edge: the band's two branches lie within 1 meV of each other. Near Γ they have no splitting that is linear in k, or one with a coefficient under 0.05 eV Å. The fit gives about 0.042, which is too small to be resolved here."]}, "run_times": {"this_property": ["r²SCAN+SOC single point with band energies (12 atoms, 75 k-points, with a search for the band edges over many further k-points): 51 s on 16 vCPUs (AMD EPYC)."]}}